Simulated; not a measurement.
{"step": "Al(CH3)3* + CuI* → Al(CH3)3I* + Cu*", "face": "θ-CuAl₂(101)", "about": "Part of a network of reactions for the thermal atomic layer deposition of CuAl2 on itself. The slab was cut from the crystal at rev-vdW-DF2's lattice (a = 6.044, c = 4.870 Å), and is 6.3 Å thick, with its lowest 42% of atoms held and Al and Cu outermost. In rev-vdW-DF2 its surface energy is 20% above that of the lowest face that was tried, (001), at chemical potentials midway between those of the film's equilibria with its two neighbouring solids. In rev-vdW-DF2's tests of this slab with Cl, CO and an adatom, a finer k-mesh than the energies' moved an energy of adsorption by up to 0.03 eV (2.5%), a wider cell (where the site was the same) by 0.01 eV (1.1%), and more held layers by 0.11 eV (10.4%), where the percentages are of those energies' mean size. By rev-vdW-DF2's static energies this ending would take up more Al even at the film's Al-poor limit, so a lone fragment here binds to a face that would probably be partly covered. The film is taken to be this form of the crystal, though it may grow in another, or be amorphous.", "method": "Plane-wave PAW DFT in our DFT code. rev-vdW-DF2 made the structures and vibrations, from starts that learned potentials proposed, and r²SCAN+rVV10, optB88-vdW and RPBE are single points on those structures. optB88-vdW is close kin to rev-vdW-DF2, so their agreement shows little, and RPBE has no dispersion, so it binds large fragments too weakly. A star marks what is adsorbed. Each fragment is alone in its cell on a clean face, where a film that grows is crowded and rough. Energies are electronic, with no zero-point energy unless they say so. The slab is Al48Cu24, with its lowest 30 atoms held, in a cell of 1.41 nm² by 22.5 Å, with a dipole correction. Its k-mesh is 2×2 shifted for structures and 3×3 shifted for energies, which are extrapolated from a Gaussian smearing of 0.2 eV. Each energy had a search for lower electronic states. rev-vdW-DF2's also tested for a magnet, and the other methods have spin only where it found one. Wavenumbers are with the slab held still, so by the reduced mass the stretch of a bond to one of its atoms is too low, by up to about half where that atom is much the lighter. Reactants and products are each at their lowest found, and apart, from runs that aren't among those timed here. For a metal complex that any cycle doses, a whole silane, H2, O2, O3 and N2O, that is only among the forms in which it lands from the gas. Atoms count as bonded within 1.22 times the sum of their covalent radii plus 0.1 Å, and hollows of different stacking aren't told apart.", "search": "The learned potential PET-MAD began 18 scans and 40 guesses with the bonds half made, and refined the lowest. DFT tried 1 of the lowest paths, and a lower one may exist. Moves between sites and conformers are taken to be faster than the step. One calculator jumped between all these structures, which is the likely cause of any warning on its trajectory's energy.", "known_errors": ["Against 15 barriers of small molecules on Ru, Rh, Ir and NiAl, derived from measurements (three are those of functionals that match molecular beams, one of them RPBE), the mean absolute error was 0.41 eV (46% of the mean size) in rev-vdW-DF2, 0.50 (55%) in r²SCAN+rVV10, 0.35 (39%) in optB88-vdW and 0.16 (18%) in RPBE. On average rev-vdW-DF2 put the 7 from the gas 0.56 eV (77%) too low, the 5 splittings on the surface 0.29 eV (31%) too low and the 3 recombinations 0.28 eV (22%) too high. In rev-vdW-DF2, 29 differences between them of over 0.2 eV (0.87 on average) were 58% off, and 86% had the right sign. So rev-vdW-DF2 missed our pass mark (0.2 eV and 25%, with differences under 50% off and 85% right in sign). RPBE met it. Trends between faces are barely tested. No measured case had a halogen, a precursor or a large ligand, or was on Mo or a silicide.", "In all 26 whole reactions that were checked against tabulated enthalpies (of metal halides, carbonyls and RuO₄), all four methods put the way from the gaseous precursor to the film too far uphill, by a mean 1.6 to 1.9 eV a molecule (47% to 57% of the mean size). Their spread doesn't show this error, and how it's shared among the steps is unknown.", "A random 162 steps were searched again on PET-MAD alone, about three times as hard and from another seed. In rev-vdW-DF2 its top was over 0.1 eV lower (about 14% of a typical barrier) in 24, and that much higher in 11. Only 10 of the lower ones were converged saddles that lead to the products, and those were at most 0.5 eV lower.", "As a test of the program alone, VASP made r²SCAN+rVV10 single points on the same structures for 1099 steps of smaller fragments without spin. Its barriers differed from our DFT code's by a mean 0.004 eV (0.6% of their mean size), and by at most 0.03."], "outcome": "In DFT a rough band between a minimum of the reactants and one of the products showed no saddle above both, so the top is the highest minimum on it.", "top_above_the_reactants_eV": {"rev-vdW-DF2": 0.09, "r²SCAN+rVV10": 0.02, "optB88-vdW": 0.02, "RPBE": 0.36, "range": "0.34 eV, 278% of their mean size (0.07 eV without RPBE)"}, "reaction_energy_eV": {"rev-vdW-DF2": 0.28, "r²SCAN+rVV10": 0.44, "optB88-vdW": 0.22, "RPBE": 0.06, "range": "0.38 eV, 152% of their mean size (0.22 eV without RPBE)", "signs": "agree"}, "rates": {"about": "By transition-state theory, at kT/h over the highest in free energy of the top and the two sides, with no tunnelling, diffusion or count of equivalent paths. Where two fragments meet, a constant is per site, and is to be multiplied by both coverages. The adsorbate's atoms vibrate harmonically on a rigid slab, with imaginary modes and those under 50 cm⁻¹ raised to that, which understates the entropy of what is loosely bound.", "forward": {"rev-vdW-DF2_zero_point_change_to_the_top_eV": 0.01, "rev-vdW-DF2_prefactor_over_the_top_at_300_°C_per_s": "6.0e+12", "log10_rate_constant_per_s": {"r²SCAN+rVV10": [8.6, 9.5, 10.2], "optB88-vdW": [11.5, 11.8], "RPBE": [8.8, 9.5, 10.1], "range_without_RPBE": [2.3, 2.0, 1.6]}}, "backward": {"rev-vdW-DF2_zero_point_change_to_the_top_eV": 0.0, "rev-vdW-DF2_prefactor_over_the_top_at_300_°C_per_s": "2.6e+12", "log10_rate_constant_per_s": {"rev-vdW-DF2": [13.0, 13.1, 13.1], "r²SCAN+rVV10": [13.0, 13.1, 13.1], "optB88-vdW": [13.0, 13.1, 13.1], "RPBE": [9.1, 9.8, 10.2], "range": [3.9, 3.3, 2.9], "range_without_RPBE": [0.0, 0.0, 0.0]}}}, "in_rev-vdW-DF2": {"apart": {"Al(CH3)3*": "Al to 1 Al and 1 Cu; C to 1 Al", "CuI*": "Cu to 5 Al and 1 Cu; I to 1 Al", "Al(CH3)3I*": "I to 1 Al and 1 Cu", "Cu*": "Cu to 5 Al and 1 Cu"}, "along_the_path": {"before": {"eV_against_the_top_on_the_structures_mesh": -0.14, "parting_Cu14–I15_Å": 2.71, "forming_Al1–I15_Å": 4.09, "bonded": "Al to 1 Al and 1 Cu; C to 1 Al; Cu to 5 Al and 1 Cu; I to 1 Al and 1 Cu"}, "top": {"eV_against_the_top_on_the_structures_mesh": 0.0, "parting_Cu14–I15_Å": 4.35, "forming_Al1–I15_Å": 3.03, "bonded": "Al to 1 Al and 1 Cu; C to 1 Al; Cu to 6 Al and 3 Cu; I to 1 Al and 1 Cu"}, "after": {"eV_against_the_top_on_the_structures_mesh": 0.0, "parting_Cu14–I15_Å": 4.35, "forming_Al1–I15_Å": 3.03, "bonded": "Al to 1 Al and 1 Cu; C to 1 Al; Cu to 6 Al and 3 Cu; I to 1 Al and 1 Cu"}}, "at_the_top": {"bonds_to_the_slab_Å": {"Al1–Cu(s)": [2.49], "Al1–Al(s)": [3.02], "C10–Al(s)": [2.0], "Cu14–Al(s)": [2.38, 2.4, 2.4, 2.54, 2.57, 2.93], "Cu14–Cu(s)": [2.5, 2.75, 2.82], "I15–Al(s)": [2.75], "I15–Cu(s)": [2.75]}, "own_bonds_Å": {"Al1–C2": 1.99, "Al1–C6": 1.98, "Al1–I15": 3.03}, "bader_charge_e": -2.13, "bader_charges_e": {"Al1": 2.03, "C2": -0.71, "C6": -0.72, "C10": -0.7, "Cu14": -1.39, "I15": -0.6}, "work_function_eV": {"clean": 4.6, "with_it": 4.51}, "d_band_centre_of_the_bonded_atoms_when_clean_eV": -3.49, "largest_move_of_a_slab_atom_Å": 1.11, "wavenumbers_cm-1": "28 45 55 79 84 88 92 99 107 116 131 131 150 167 183 185 207 213 453 537 582 587 609 615 646 661 691 1136 1162 1175 1372 1388 1393 1395 1397 1403 2913 2917 2922 2980 2991 2994 3001 3005 3010", "structure_Å": "Al1 0.00 0.00 2.05; C2 -1.48 -0.59 3.23; H3 -1.85 -1.60 2.98; H4 -2.34 0.09 3.18; H5 -1.14 -0.63 4.28; C6 1.57 0.94 2.79; H7 1.70 0.64 3.85; H8 1.47 2.03 2.75; H9 2.50 0.66 2.26; C10 -1.45 3.06 2.00; H11 -2.06 3.92 2.31; H12 -1.63 2.25 2.72; H13 -0.38 3.35 2.05; Cu14 -1.45 -3.34 -1.16; I15 1.36 -2.71 2.10; Cu(s) -0.67 0.34 -0.32; Al(s) 0.41 -1.83 -0.32; Al(s) -1.94 2.56 0.13; Al(s) -1.65 -1.93 -3.72; Al(s) -2.93 -4.43 -2.72; Cu(s) -3.69 -1.98 -2.20; Cu(s) -0.76 -5.81 -2.18; Al(s) 0.71 -3.80 -2.05; Al(s) -2.36 -1.45 0.01; Cu(s) -3.77 -3.61 -0.26; Al(s) -2.17 -5.48 0.06; Cu(s) 2.47 -3.64 -0.24"}}, "notes": ["Past the top further bonds part, to give Al(CH3)2I* + Cu* + CH3*, so the path doesn't end at the equation's products, and any backward rate follows only from detailed balance.", "In rev-vdW-DF2, r²SCAN+rVV10, optB88-vdW the top lies below the reactants or the products, so the barrier is only the rise to the higher of those."], "notes_on_the_results": {"doubts": ["The top moves an atom of the slab by 1.11 Å, so it doesn't simply lie on the face as that was cut."]}, "run_times": ["a search for a fragment's poses with the learned potential PET-MAD (85 atoms): 1,785 s on 16 vCPUs (Intel Xeon).", "a search for a step's saddles with the learned potential PET-MAD (87 atoms): 1,453 s on 16 vCPUs (Intel Xeon).", "rev-vdW-DF2 search for a saddle and its ends in our DFT code, with the learned potential PET-MAD choosing the steps (87 atoms): 1,274 s on 16 vCPUs (Intel Xeon).", "rev-vdW-DF2 relaxation of a slab in our DFT code (72 atoms): 53 s on 16 vCPUs (Intel Xeon).", "rev-vdW-DF2 single point on a slab in our DFT code, with a search for lower electronic states, 3 runs (72 to 87 atoms): 18 to 276 s each on 16 vCPUs (AMD EPYC, Intel Xeon).", "r²SCAN+rVV10 single point on a slab in our DFT code, with a search for lower electronic states, 2 runs (72 to 87 atoms): 152 to 216 s each on 16 vCPUs (AMD EPYC, Intel Xeon).", "optB88-vdW single point on a slab in our DFT code, with a search for lower electronic states, 2 runs (72 to 87 atoms): 28 to 88 s each on 16 vCPUs (AMD EPYC, Intel Xeon).", "RPBE single point on a slab in our DFT code, with a search for lower electronic states, 2 runs (72 to 87 atoms): 21 to 126 s each on 16 vCPUs (AMD EPYC, Intel Xeon).", "rev-vdW-DF2 force constants of an adsorbate by finite differences in our DFT code, 3 runs (87 atoms): 543 to 600 s each on 16 vCPUs (AMD EPYC, Intel Xeon)."]}